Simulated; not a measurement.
{"formula": "C30H28N2O4S4", "space_group": "P-1", "property": "Bader charges", "method": {"name": "r²SCAN+rVV10, with Bader's analysis of the density", "program": "our DFT code", "known_error": "In our tests on over 100 crystals, our DFT code's and VASP's mean charges of an element differed by 0.01 e in the median, and by about 0.3 e at most, in perchlorates, where our DFT code's match a calculation with all the electrons."}, "notes": ["Sites are numbered by element in the order of the structure's list, and are given only where an element's atoms differ by 0.05 e or more.", "A Bader charge is not an oxidation state: in a salt it's usually smaller, and in an alloy it also counts how the atoms share the space.", "Our own script averages the atoms' charges, and gives any maximum of the density on a bond between two like atoms of a non-metal or metalloid to those atoms."], "caution": "The crystal's structure or ground state is in some doubt; see the notes after the results.", "values": {"mean_charges_e": {"C": 0.17, "H": 0.04, "O": -1.21, "N": -1.26, "S": 0.29}, "charges_of_unlike_sites_e": {"C1": 1.51, "C2": 0.0, "C3": -0.19, "C4": -0.29, "C5": 1.5, "C6": -0.01, "C7": 0.0, "C8": -0.01, "C9": 0.02, "C10": 0.02, "C11": -0.2, "C12": 0.35, "C13": -0.17, "C14": 0.03, "C15": 0.03, "H1": 0.07, "H2": 0.0, "H3": 0.0, "H4": 0.0, "H5": 0.12, "H6": 0.04, "H7": 0.0, "H8": 0.0, "H9": 0.0, "H10": -0.01, "H11": -0.01, "H12": 0.16, "H13": 0.06, "H14": 0.06, "S1": 0.34, "S2": 0.24}, "mean_basin_volumes_Å3": {"C": 9.2, "H": 6.6, "O": 18.2, "N": 11.6, "S": 24.4}}, "structure": {"cell": {"a": 5.096, "b": 5.311, "c": 24.919, "alpha": 84.81, "beta": 85.67, "gamma": 83.97}, "sites": [["C", "2i", -0.024, 0.1041, 0.2172], ["C", "2i", 0.0248, 0.8214, 0.436], ["C", "2i", 0.0642, 0.9876, 0.4738], ["C", "2i", 0.1009, 0.6765, 0.7064], ["C", "2i", 0.1171, 0.4297, 0.2605], ["C", "2i", 0.1855, 0.8722, 0.731], ["C", "2i", 0.1887, 0.8477, 0.3886], ["C", "2i", 0.2237, 0.1701, 0.9584], ["C", "2i", 0.2319, 0.4464, 0.1191], ["C", "2i", 0.3855, -0.0055, 0.7013], ["C", "2i", 0.3565, 0.0366, 0.3891], ["C", "2i", 0.3516, 0.3318, 0.1711], ["C", "2i", 0.4517, 0.8869, 0.6525], ["C", "2i", 0.4333, 0.2395, 0.9143], ["C", "2i", 0.5561, 0.4794, 0.9243], ["H", "2i", 0.1204, 0.315, 0.557], ["H", "2i", 0.0732, 0.3299, 0.9638], ["H", "2i", 0.1228, 0.0097, 0.9489], ["H", "2i", 0.1138, 0.3083, 0.1048], ["H", "2i", 0.1856, 0.7378, 0.3541], ["H", "2i", 0.0982, 0.614, 0.128], ["H", "2i", 0.3098, 0.1198, 0.9973], ["H", "2i", 0.3458, 0.2619, 0.8752], ["H", "2i", 0.357, 0.5503, 0.0365], ["H", "2i", 0.4, 0.6374, 0.9279], ["H", "2i", 0.5915, 0.0833, 0.9117], ["H", "2i", 0.48, 0.1508, 0.7137], ["H", "2i", 0.4668, 0.15, 0.1649], ["H", "2i", 0.5189, 0.541, 0.8145], ["O", "2i", 0.0349, 0.0411, 0.8172], ["O", "2i", 0.2491, 0.5982, 0.2689], ["N", "2i", 0.1521, 0.2901, 0.215], ["S", "2i", 0.2658, 0.6355, 0.6457], ["S", "2i", 0.3083, 0.1797, 0.4492]], "relaxed_in": "r²SCAN+rVV10", "starting_structure": "a measured one from the Crystallography Open Database"}, "ground_state": {"method": "r²SCAN+rVV10", "program": "our DFT code", "energy_above_hull_meV_per_atom": 177, "magnetic_order": "none"}, "notes_on_the_results": {"notes": ["The remaining notes are on the crystal's structure and ground state.", "The crystal's relaxation moved far from the starting structure.", "Its volume ends 10% smaller than in the measured structure from which it began. The calculation leaves out thermal and zero-point expansion.", "In our tests on crystals of molecules, so narrow a gap in r²SCAN+rVV10 was typically 25 to 40% narrower than HSE06's, which may itself be too narrow."]}, "run_times": {"this_property": ["Our DFT code, r²SCAN+rVV10 single point with Bader charges (68 atoms, 64 k-points): 40 s on 16 vCPUs (AMD EPYC)."]}}